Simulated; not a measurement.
{"formula": "Li3Pb2NpS6", "space_group": "C2/m", "property": "Bader charges", "method": {"name": "r²SCAN, with Bader's analysis of the density", "program": "our DFT code", "known_error": "In our tests on over 100 crystals, our DFT code's and VASP's mean charges of an element differed by 0.01 e in the median, and by about 0.3 e at most, in perchlorates, where our DFT code's match a calculation with all the electrons."}, "notes": ["Sites are numbered by element in the order of the structure's list, and are given only where an element's atoms differ by 0.05 e or more.", "A Bader charge is not an oxidation state: in a salt it's usually smaller, and in an alloy it also counts how the atoms share the space.", "Our own script averages the atoms' charges, and gives any maximum of the density on a bond between two like atoms of a non-metal or metalloid to those atoms.", "The values leave out spin–orbit coupling.", "The remaining notes are on the crystal's structure and ground state.", "A partly filled 5f shell has several states in r²SCAN, and a calculation can end in one that is up to 0.1 eV per atom above the lowest, with another gap and another ranking of the magnetic orders.", "The ground state's moments on neptunium are the spins alone, without the orbital moments that spin–orbit coupling brings. The real moments on neptunium, and their order, may be quite different, or they may vanish.", "r²SCAN puts the filled 5f levels of neptunium too high and the empty ones too low, so the real gap may be much wider than r²SCAN's.", "With spin–orbit coupling a gap in r²SCAN is usually too narrow, so it needn't be nearer the real one than the gap without.", "r²SCAN can choose the wrong magnetic order, or give one to a crystal that really has none."], "caution": "Some of these results are doubtful; see the notes after them.", "values": {"mean_charges_e": null}, "structure": {"cell": {"a": 6.984, "b": 12.537, "c": 6.51, "beta": 109.23}, "sites": [["Li", "2a", 0, 0, 0], ["Li", "4g", 0, 0.3699, 0], ["Pb", "4h", 0, 0.1726, 0.5], ["Np", "2d", 0, 0.5, 0.5], ["S", "4i", 0.2626, 0, 0.7414], ["S", "8j", 0.2267, 0.3537, 0.7568]], "relaxed_in": "r²SCAN", "starting_structure": "a calculated one from the Alexandria database"}, "ground_state": {"method": "r²SCAN", "program": "our DFT code", "energy_above_hull_meV_per_atom": 50, "magnetic_order": "antiferromagnetic"}, "notes_on_the_results": {"notes": ["A run for this analysis departs from the ground state's: the energy differs by over 25 meV per atom and a moment differs by 2.25 μB. So one of the two isn't converged, or they are in different states. For that reason its figures, which follow, don't count as the crystal's values.", "Bader charges, in e, as each element's mean: Li +0.91, Pb +1.09, Np +2.02 and S −1.15.", "Where an element's atoms differ, their charges by site are: S1 −1.20 and S2 −1.13.", "The atoms' regions have mean volumes, in Å³, of: Li 4.1, Pb 24.1, Np 18.0 and S 31.8."]}, "run_times": {"this_property": ["Our DFT code, r²SCAN single point with Bader charges (24 atoms, 75 k-points, spin-polarised): 4.1 min on 16 vCPUs (AMD EPYC)."]}}